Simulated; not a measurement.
{"formula": "BaMg(CO3)2", "space_group": "R-3c", "property": "point defect", "of": {"defect": "F on O's site"}, "method": {"name": "r²SCAN supercell at one k-point, searched from several starting structures in PBEsol, relaxed in VASP, given its energies by single points in our DFT code, corrected for its size, and set against HSE06's band edges", "program": "VASP 6.6.1 for the supercells' structures, with our DFT code for their energies, our DFT code for the band edges and the permittivity, and pydefect 0.10.1 for the correction", "known_error": "Twenty donors' levels were 0.15 eV from measured ones on average, but the seven deeper than 0.1 eV were 0.4 off and the worst 1.4; formation energies were 0.5 eV off for Schottky and Frenkel pairs, nearly all in halides, and a like calculation of neutral oxygen vacancies was 0.8 eV off. All those tests but the oxygen vacancies' had VASP's energies for the supercells, and not our DFT code's. The cells weren't relaxed again in our DFT code, which would usually change the energies only slightly. A capture's relaxation and emission peak are more sensitive to that."}, "notes": ["Charges from +1 to −1 were calculated, in a supercell of 80 atoms whose images lie 10.0 Å apart. There, at one mean-value k-point, away from Γ, VASP relaxed ten defect structures with PBEsol, and then, with r²SCAN, the best at each charge that the defect held. A relaxation stops, often at its first step in the second functional, once it is predicted to gain under 4 meV more in the first or 8 meV in the second, and that gain is counted. One that runs out of steps may have up to 50 meV left. The size correction (after Kumagai and Oba) uses a static permittivity of 8.6 to 13.8 by axis.", "The remaining notes are on the crystal's structure and ground state.", "The gap in r²SCAN is typically 20 to 30% too narrow, by our tests."], "caution": "Some of these results are doubtful; see the notes after them.", "structure": {"cell": {"a": 5.025, "c": 33.491}, "sites": [["Ba", "6a", 0, 0, 0.25], ["Mg", "6b", 0, 0, 0], ["C", "12c", 0, 0, 0.1306], ["O", "36f", 0.0418, 0.482, 0.2962]], "relaxed_in": "r²SCAN", "starting_structure": "a calculated one from the Materials Project"}, "values": {"host_band_gap_eV": 6.28, "stable_charges": [1, 0, -1], "transition_levels": [{"charges": "+1/0", "above_valence_band_eV": 3.37, "below_conduction_band_eV": 2.91}, {"charges": "0/-1", "above_valence_band_eV": 3.5, "below_conduction_band_eV": 2.78}], "formation_energy_with_fermi_level_at_valence_band_top_eV": {"+1": -1.08, "0": 2.29, "-1": 5.79}, "formation_energy_with_fermi_level_in_mid_gap_eV": 2.06, "growth_for_these_energies": {"favours_the_defect": "most", "chemical_potentials_from_elements_at_0_K_eV": {"F": -3.3, "O": -2.05}, "in_equilibrium_with": ["elemental C", "solid MgCO₃ from the Materials Project", "solid CO₂ from the Materials Project", "solid MgF₂ from the Materials Project"]}, "unpaired_electrons": {"+1": 0, "0": 1, "-1": 0}, "capture_of_a_carrier": {"charge_before": 0, "captures": "hole", "zero_phonon_line_eV": 3.37, "relaxation_energy_eV": null, "mean_phonon_energy_meV": null, "huang_rhys_factor": null, "classical_barrier_to_nonradiative_capture_eV": null, "emission_peak_if_radiative_eV": null, "emission_width_at_300_K_eV": null}}, "ground_state": {"method": "r²SCAN", "program": "our DFT code", "energy_above_hull_meV_per_atom": 1, "magnetic_order": "none"}, "notes_on_the_results": {"notes": ["Aligned by the mean electrostatic potential, HSE06's valence-band top lies 0.90 eV below r²SCAN's, and its conduction-band bottom 0.44 eV above r²SCAN's, whose gap is 4.94 eV with the supercell's settings. Unless it is said below, a deep level stays put while those edges move, so its depth changes by that edge's shift.", "The formation energies and levels are from single points in our DFT code with r²SCAN, at the same k-point, on the structures that VASP relaxed: the perfect cell's and the defect's at charges of +1, 0 and −1. The elements' energies are our DFT code's too, as the chemical potentials are. The structures, the spins, the orbitals that decide which states count and the relaxation that follows a capture are VASP's. So are r²SCAN's own gap and band edges above, and the energy by which the perfect crystal traps a carrier, which therefore compares only roughly with the energies here.", "At a charge of +1, it has 1 C at 1.46 Å and 1 Mg at 2.21 Å, where O had 1 C at 1.28 Å and 1 Mg at 2.06 Å. At a charge of 0, with one unpaired electron and 53% of the atoms' spin on one C, it has 1 Mg at 1.95 Å, 1 C at 2.36 Å and 2 Ba at 2.64 to 2.76 Å, where O had 1 C at 1.28 Å, 1 Mg at 2.06 Å and 1 Ba at 2.79 Å, and lies 0.7 Å off the site. At a charge of −1, it has 1 Mg at 1.94 Å, 1 C at 2.59 Å and 2 Ba at 2.60 to 2.67 Å, where O had 1 C at 1.28 Å, 1 Mg at 2.06 Å and 1 Ba at 2.79 Å, and lies 0.8 Å off the site, and one C atom has moved 0.8 Å away from the defect's site.", "At a charge of 0 the defect can capture a hole from the valence-band top, which frees 3.37 eV. The energy that the atoms then give to phonons is uncertain, since before they move the captured carrier may lie partly in a band, so it isn't given, and nor is what follows from it. Any error in HSE06's gap passes into these energies. The hole is taken from its band's edge, though by this method it first traps itself in this crystal, by 0.89 eV, which would lower the zero-phonon line by as much.", "F₂ and O₂ are taken as no richer than at 1000 K and 1 bar, and all else is at 0 K. With the Fermi level less than 1.08 eV above the valence-band top, or less than 0.49 eV below the conduction-band bottom, its energy is below zero, so it would form until it had pushed the Fermi level back. The supercell's shape and volume were held, and the strain around this F reaches its images, so the formation energies may be too high or too low.", "The charge 0 is stable by only 0.06 eV, which is within this method's error, so it may not be stable at all. Only the nearest neighbours are listed, so longer bonds may be left out. HSE06 often makes so wide a gap too narrow, by a few tenths of an eV or, in the widest, by over 2 eV, so levels may lie further from one edge or both than is given, and one just inside the true gap may be missed. The edges' error also passes into the formation energies of charged states, and of those with a shallow or localised carrier."]}, "run_times": {"this_property": ["Our DFT code, r²SCAN single point (20 atoms, 49 k-points): 8 s on 4 vCPUs (AMD EPYC).", "Our DFT code, HSE06 single point (20 atoms, 25 k-points): 23 s on 16 vCPUs (AMD EPYC).", "Our DFT code, r²SCAN single point with band energies (20 atoms, 100 k-points, bands at 4 k-points): 11 s on 4 vCPUs (AMD EPYC).", "Our DFT code, r²SCAN DFPT Γ-point phonons, permittivity and Born charges with their ground state (20 atoms, 49 k-points, further k-points of its own for the field's response): 29 s on 16 vCPUs (AMD EPYC).", "pydefect, finite-size charge corrections, 11 runs: 2 s each on 4 vCPUs (Intel Xeon), summing to 22 s.", "Our DFT code, r²SCAN single point, 4 runs (80 atoms, 1 k-point): from 29 s to 1.9 min (spin-polarised) on 4 vCPUs (Intel Xeon), summing to 4.6 min.", "Its runs, timed or not, include those on the perfect crystal, and any on an element, but not those behind its hull of competing phases."]}}